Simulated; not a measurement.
{"formula": "Ba2B6O9(OH)4", "space_group": "P2_1", "property": "relaxed structure and ground state", "method": {"name": "BEEF-vdW", "program": "VASP 6.6.1", "in_general": "The crystal is relaxed with density functional theory in VASP, a plane-wave PAW code, using BEEF-vdW, a nonlocal van der Waals functional that was trained on molecules, solids and surfaces, with spin. DFT starts from a learned potential's guess (PET-MAD or PET-OMat) where that lies near the starting structure, and from the starting structure too where the guess goes far. A few collinear magnetic orders are tried wherever a moment survives, and the relaxation keeps the starting symmetry unless such an order lowers it. All this is at 0 K, for perfectly ordered crystals, without zero-point energy, spin–orbit coupling or a Hubbard U. VASP gives the energies, forces and stresses, and our own optimiser moves the atoms and the cell, with the stress corrected for the finite cutoff."}, "values": {"volume_Å3_per_atom": 10.44, "density_g_per_cm3": 3.51, "formation_energy_eV_per_atom": -2.249, "band_gap_eV": 5.44, "least_direct_gap_eV": 5.44, "magnetic_order": "none"}, "structure": {"cell": {"a": 6.996, "b": 8.82, "c": 8.621, "beta": 100.98}, "sites": [["Ba", "2a", 0.1964, 0, 0.2818], ["Ba", "2a", 0.2421, 0.1426, 0.7647], ["H", "2a", 0.1733, 0.8028, 0.6036], ["H", "2a", 0.321, 0.5445, 0.7385], ["H", "2a", 0.3856, 0.8451, 0.0022], ["H", "2a", 0.4389, 0.2704, 0.2136], ["B", "2a", 0.0737, 0.3574, 0.0596], ["B", "2a", 0.1, 0.3655, 0.3673], ["B", "2a", 0.1374, 0.637, 0.0504], ["B", "2a", 0.3584, 0.5679, 0.4111], ["B", "2a", 0.3623, 0.4661, 0.9645], ["B", "2a", 0.4548, 0.2917, 0.4536], ["O", "2a", 0.0081, 0.5183, 0.0364], ["O", "2a", 0.0434, 0.2968, 0.2089], ["O", "2a", 0.0615, 0.777, 0.0761], ["O", "2a", 0.0772, 0.8771, 0.5589], ["O", "2a", 0.1674, 0.5277, 0.3643], ["O", "2a", 0.2502, 0.27, 0.4666], ["O", "2a", 0.2657, 0.4646, 0.7932], ["O", "2a", 0.2774, 0.3408, 0.0388], ["O", "2a", 0.3279, 0.617, 0.0373], ["O", "2a", 0.4131, 0.7201, 0.4088], ["O", "2a", 0.4235, 0.9508, 0.0139], ["O", "2a", 0.4949, 0.7197, 0.6896], ["O", "2a", 0.498, 0.9593, 0.5453]], "relaxed_in": "BEEF-vdW", "starting_structure": "a measured one from the Crystallography Open Database", "before_relaxation": {"space_group": "P2_1", "cell": {"a": 6.828, "b": 8.706, "c": 8.441, "beta": 100.61}, "sites": [["Ba", "2a", 0.1963, 0, 0.2814], ["Ba", "2a", 0.2455, 0.1389, 0.7632], ["H", "2a", 0.159, 0.8218, 0.624], ["H", "2a", 0.297, 0.5288, 0.727], ["H", "2a", 0.3889, 0.854, 0.0228], ["H", "2a", 0.462, 0.2608, 0.221], ["B", "2a", 0.0717, 0.3537, 0.0576], ["B", "2a", 0.0959, 0.362, 0.3684], ["B", "2a", 0.1409, 0.6327, 0.0528], ["B", "2a", 0.3545, 0.5709, 0.4089], ["B", "2a", 0.3665, 0.4606, 0.962], ["B", "2a", 0.4591, 0.2935, 0.4518], ["O", "2a", 0.0081, 0.5165, 0.034], ["O", "2a", 0.0356, 0.294, 0.2084], ["O", "2a", 0.0648, 0.7745, 0.0808], ["O", "2a", 0.0788, 0.8725, 0.5539], ["O", "2a", 0.1614, 0.5272, 0.3617], ["O", "2a", 0.2514, 0.2695, 0.4657], ["O", "2a", 0.2666, 0.463, 0.7915], ["O", "2a", 0.2794, 0.3351, 0.0388], ["O", "2a", 0.3353, 0.6125, 0.0419], ["O", "2a", 0.4078, 0.7248, 0.4072], ["O", "2a", 0.4179, 0.9449, 0.0167], ["O", "2a", 0.4869, 0.7213, 0.6898], ["O", "2a", 0.4963, 0.963, 0.5476]]}}, "measured": ["Measured at an unlisted temperature: a = 6.828 Å, b = 8.706 Å, c = 8.441 Å and β = 100.61° (Wang et al., Inorganic Chemistry, 2012; COD 4328246). The relaxed volume is 5.9% larger. In the measured cell, the relaxed fractional coordinates put every atom but H within 0.07 Å of its measured place, and every H within 0.28 Å. A measured place of H is often rough, above all where it was found with X-rays, which hardly see H and put it too near the atom that it is bonded to."], "notes_on_the_results": {"notes": ["Relaxed Ba₂B₆O₉(OH)₄: space group P2_1, 50 atoms in the primitive cell, 10.44 Å³ per atom, 3.51 g/cm³", "Neighbours: Ba1 has 10 O at 2.70 to 3.19 Å [1 more O at 3.77 Å]. Ba2 has 11 O at 2.82 to 3.27 Å [1 more O at 3.68 Å]. H1 has 1 O at 0.97 Å, and faces 1 O at 2.35 Å (O–H···O 153°). H2 and H3 have 1 O at 0.97 Å, and face 1 O at 2.06 to 2.09 Å (O–H···O 162 to 166°). H4 has 1 O at 0.98 Å, and faces 1 O at 1.81 Å (O–H···O 169°). B1, B2, B5 and B6 have 4 O at 1.45 to 1.53 Å. B3 and B4 have 3 O at 1.37 to 1.40 Å. O1, O3, O6 and O10 have 2 B at 1.37 to 1.53 Å (118 to 122° apart) and 2 Ba at 2.70 to 3.15 Å. O2, O5, O8 and O9 have 2 B at 1.37 to 1.51 Å (112 to 128° apart) and 1 Ba at 2.85 to 3.17 Å. O4, O7 and O11 have 1 H at 0.97 Å, 1 B at 1.48 to 1.50 Å and 2 Ba at 2.84 to 3.19 Å. O12 has 1 H at 0.98 Å, 1 B at 1.49 Å and 1 Ba at 2.88 Å. O13 has 2 B at 1.39 and 1.51 Å (122° apart) and 2 Ba at 2.81 and 3.27 Å. The shortest Ba–B distance is 3.33 Å.", "DFT ends in this structure both from the starting structure and from a learned potential's guess.", "Formation energy: −2.249 eV per atom, from bcc Ba (space group Im-3m), H₂ molecules, α-rhombohedral B (space group R-3m) and O₂ molecules.", "Magnetism: no moments survive from a start with parallel spins.", "Band gap (BEEF-vdW): 5.44 eV, direct, at Γ."]}, "run_times": {"this_calculation": ["The learned potential PET-MAD, first guess at the structure, which DFT may not use (50 atoms): 26 s on 4 vCPUs (AMD EPYC).", "VASP, BEEF-vdW single point, 3 runs (50 atoms): from 98 s (12 k-points, spin-polarised, light settings) to 8.2 min (40 k-points) on 32 vCPUs, summing to 14 min.", "The learned potential PET-OMat, finite-difference Hessian to precondition DFT's relaxation, 2 runs (50 atoms): 22 to 24 s each on 4 vCPUs (Intel Xeon).", "VASP, BEEF-vdW relaxation, 2 runs (50 atoms): 9.5 min (12 k-points, 5 steps) and 28 min (8 k-points, 13 steps) on 32 vCPUs (AMD EPYC).", "VASP, BEEF-vdW single point with band energies (50 atoms, 24 k-points, bands at 71 k-points): 8.3 min on 32 vCPUs (Intel Xeon).", "Together these used 32 vCPU-hours."]}}